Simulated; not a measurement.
{"formula": "Be2SeS", "space_group": "I-42d", "property": "Seebeck coefficient against doping and temperature", "of": {"carriers": "electrons"}, "method": {"name": "Boltzmann equation at a constant relaxation time, on HSE06's bands with spin–orbit coupling, as our own script fitted them to its levels and r²SCAN's", "program": "The DFT code and BoltzTraP2 26.3.1"}, "notes": ["BoltzTraP2 interpolated the bands from 253 k-points that symmetry leaves distinct, and misses further points near the edges by about 1 meV.", "Each mass is that of one parabolic band with as many electrons and the same conductivity or Seebeck coefficient.", "The values without an axis are for grains of all orientations side by side.", "While one sign of carrier conducts, the coefficient depends on how the relaxation time changes with energy, and not on its length. The second set of values has scattering in proportion to the density of states, which in doped crystals missed measurements by more, nearly always falling short, and sometimes had the wrong sign.", "The highest power factor is sought among the dopings of 10¹⁷ to 10²¹ per cm³ that give the coefficient the carriers' own sign, and leave the Fermi level within 0.5 eV of the gap.", "Doping only moves the Fermi level in the static crystal's bands, which is crude at 10²¹ per cm³. Phonon drag and polarons are left out, and whether the crystal can be so doped or so heated isn't calculated.", "The remaining notes are on the crystal's structure and ground state.", "The gap in r²SCAN is typically 20 to 30% too narrow, by our tests."], "caution": "Some of these results are doubtful; see the notes after them.", "structure": {"cell": {"a": 5.015, "c": 10.022}, "sites": [["Be", "8d", 0.268, 0.25, 0.125], ["Se", "4a", 0, 0, 0], ["S", "4b", 0, 0, 0.5]], "relaxed_in": "r²SCAN", "starting_structure": "a calculated one from the Alexandria database"}, "values": {"net_doping_per_cm3": [1e+18, 1e+19, 1e+20, 1e+21], "seebeck_coefficient_microvolt_per_K": {"300 K": [-464, -270, -103, -25], "600 K": [-555, -358, -173, -49], "900 K": [-608, -411, -220, -71]}, "seebeck_coefficient_with_scattering_by_density_of_states_microvolt_per_K": {"300 K": [-405, -218, -72, -12], "600 K": [-503, -308, -130, -23], "900 K": [-557, -360, -173, -37]}, "seebeck_coefficient_by_axis_microvolt_per_K": {"a": {"300 K": [-461, -268, -102, -25], "600 K": [-554, -357, -172, -50], "900 K": [-608, -410, -220, -74]}, "c": {"300 K": [-470, -275, -105, -25], "600 K": [-558, -360, -174, -46], "900 K": [-609, -411, -220, -65]}}, "conductivity_over_relaxation_time_1e18_per_ohm_m_s": {"300 K": [0.08, 0.8, 7.8, 69], "600 K": [0.078, 0.78, 7.6, 67], "900 K": [0.076, 0.75, 7.4, 66]}, "conductivity_over_relaxation_time_by_axis_1e18_per_ohm_m_s": {"a": {"300 K": [0.083, 0.83, 8.0, 70], "600 K": [0.08, 0.8, 7.8, 69], "900 K": [0.077, 0.77, 7.6, 68]}, "c": {"300 K": [0.073, 0.74, 7.5, 66], "600 K": [0.074, 0.74, 7.4, 65], "900 K": [0.072, 0.72, 7.2, 62]}}, "fermi_level_above_the_conduction_band_bottom_eV": {"300 K": [-0.07, 0.0, 0.1, 0.42], "600 K": [-0.2, -0.08, 0.07, 0.42], "900 K": [-0.35, -0.17, 0.03, 0.41]}, "conductivity_mass_in_electron_masses": {"300 K": [0.35, 0.35, 0.36, 0.41], "600 K": [0.36, 0.36, 0.37, 0.42], "900 K": [0.37, 0.37, 0.38, 0.43]}, "seebeck_mass_in_electron_masses": {"300 K": [0.8, 0.8, 0.8, 0.83], "600 K": [0.81, 0.81, 0.81, 0.82], "900 K": [0.81, 0.81, 0.82, 0.82]}, "highest_power_factor_over_relaxation_time_1e10_W_per_m_K2_s": {"300 K": 8.6, "600 K": 24, "900 K": 42}, "doping_at_that_power_factor_per_cm3": {"300 K": 6e+19, "600 K": 2e+20, "900 K": 3e+20}, "seebeck_coefficient_at_that_power_factor_microvolt_per_K": {"300 K": -134, "600 K": -133, "900 K": -139}, "gap_of_these_bands_eV": 3.61}, "ground_state": {"method": "r²SCAN", "program": "dft", "energy_above_hull_meV_per_atom": 10, "magnetic_order": "none"}, "notes_on_the_results": {"notes": ["The bands are r²SCAN's, corrected by a fit to HSE06's own levels at 50 k-points. Near the edges the fit misses a point that is left out of it by about 1 meV, on average.", "The bands have a gap of 3.61 eV, against a gap of 3.19 eV in r²SCAN with spin–orbit coupling.", "Within 0.3 eV of their bottom, the conduction bands have minima at Γ (one valley) and at the zone-boundary point k = (0, 0, 1) (one valley, shared by 2 bands, 0.01 eV higher). Here k is in the reciprocal axes of the conventional cell. Valleys with a barrier of under 15 meV between them count as one."], "on_the_method": {"known_error": "In our only tests with gaps over 1 eV in r²SCAN, on three oxides and TiCoSb, whose gaps reach 2.2 eV, it fell short of all 14 measured coefficients, typically by a third."}}, "run_times": {"this_property": ["r²SCAN+SOC single point with band energies, 3 runs (8 atoms, 75 k-points): from 10 s (bands at 38 k-points) to 37 s (bands at 128 k-points) on 16 vCPUs, summing to 64 s.", "r²SCAN+SOC single point with band energies, 2 runs (8 atoms, 75 k-points): 9 s (bands at 6 k-points) and 13 s (bands at 12 k-points) on 4 vCPUs (AMD EPYC).", "Gaussian-process model of a hybrid's correction to the bands, 3 runs: 1 to 2 s each on 4 vCPUs (AMD EPYC), summing to 5 s.", "HSE06+SOC single point with band energies, 2 runs (8 atoms, 75 k-points, light settings): 87 s (bands at 17 k-points) and 3.9 min (bands at 21 k-points) on 16 vCPUs.", "BoltzTraP2, band interpolation and Boltzmann transport (8 atoms, 12 bands, 253 irreducible k-points): 9 s on 4 vCPUs (AMD EPYC).", "BoltzTraP2, band interpolation and search for valleys (8 atoms, 12 bands, 253 irreducible k-points): 5 s on 4 vCPUs (AMD EPYC).", "Together these used 1.8 vCPU-hours."]}}